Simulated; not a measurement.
{"formula": "Na2ZrSe2S", "space_group": "C2/m", "property": "spin–orbit splittings at the band edges", "method": {"name": "r²SCAN with spin–orbit coupling", "program": "dft", "known_error": "In our tests on 11 semiconductors with no atom heavier than tellurium, r²SCAN's split-off energies were typically 5% under the measured ones (in Carrier and Wei, arXiv:cond-mat/0403409), while its gaps are usually too narrow, and its spin splittings have had only one test against measurement (Sakano et al., arXiv:1205.3005)."}, "notes": ["The bands, and so the gap, were made self-consistent with spin–orbit coupling, with no atom moved.", "The crystal has an inversion, which with time reversal keeps every level twofold, so no band's spins are split.", "Coordinates of k are in the reciprocal axes of the conventional cell.", "The remaining notes are on the crystal's structure and ground state.", "The gap in r²SCAN is typically 20 to 30% too narrow, by our tests."], "structure": {"cell": {"a": 6.894, "b": 11.825, "c": 7.125, "beta": 108.82}, "sites": [["Na", "2a", 0, 0, 0], ["Na", "2d", 0, 0.5, 0.5], ["Na", "4g", 0, 0.3478, 0], ["Zr", "4h", 0, 0.162, 0.5], ["Se", "8j", 0.2443, 0.1799, 0.2712], ["S", "4i", 0.2084, 0, 0.7167]], "relaxed_in": "r²SCAN", "starting_structure": "a calculated one from the Open Quantum Materials Database"}, "values": {"r²SCAN_gap_without_the_coupling_eV": 1.72, "r²SCAN_gap_with_the_coupling_eV": 1.64, "valence_top_at": "Γ", "conduction_bottom_at": "zone-boundary point k = (0, 1, 0)", "valence_split_off_energy_eV": 0.33, "valence_spin_splitting_meV": 0, "valence_spin_splitting_coefficient_α_eV_Å": 0, "conduction_spin_splitting_meV": 0, "conduction_spin_splitting_coefficient_α_eV_Å": 0}, "ground_state": {"method": "r²SCAN", "program": "dft", "energy_above_hull_meV_per_atom": 4, "magnetic_order": "none"}, "notes_on_the_results": {"notes": ["Without the coupling, the valence edge at Γ has three levels within 162 meV. With it, the second pair of levels there lies 111 meV lower than the first, and the third 407 meV lower. That fits one threefold level which the crystal field has split, with a split-off energy of 333 meV, though the levels' orbitals weren't examined.", "Without the coupling, the conduction edge isn't a threefold level that lies clear of the other bands, so it gets no split-off energy."]}, "run_times": {"this_property": ["r²SCAN+SOC single point with band energies (12 atoms, 32 k-points, with a search for the band edges over many further k-points): 11 s on 16 vCPUs (AMD EPYC)."]}}